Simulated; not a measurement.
{"material": "Hf0.5Zr0.5O2 with Ge on 3.12% of the cation sites, stress-free", "wanted": "its permittivity, stiffness and piezoelectric constants", "series": ["Hf0.5Zr0.5O2 with 1 X on cation sites, in a cell of 32 formula units, stress-free: the element X changes", "Fluorite oxides with 1 Ge on cation sites, in a cell of 32 formula units, stress-free: the host changes", "Hf0.5Zr0.5O2 with n Ge on cation sites, in a cell of 32 formula units, stress-free: the number n changes"], "method": "Plane-wave PAW DFT in our DFT code, at 0 K, in a neutral periodic cell of 32 formula units, Zr16Hf15GeO64, with a smooth cutoff centred at 570 eV (510 in HSE06). Structures were searched with the learned potential PET-MAD, and relaxed on the forces of r²SCAN+rVV10. The cations are in one fixed quasi-random arrangement. The search for the tetragonal phase leans against forms in which Hf and Zr lose their eighth bond, so such a form can lie lower. The cell's edges are relaxed and its angles held, but for the monoclinic one. Values in r²SCAN, PBEsol, LDA and HSE06 are each relaxed again in that functional, on its own lattice. Gaps are between the last filled and the first empty level on four k-points that include Γ, after a search for lower electronic states. Optical permittivities and Born charges are by perturbation theory, on k-points that our DFT code refines. The ions' harmonic response, the stiffness and the Berry phases are by finite differences on the k-point (¼, ¼, ¼), and in HSE06 on those four points.", "definitions": "Permittivities are relative and at fixed strain, stiffnesses are at fixed field, and piezoelectric constants are the proper ones. All are those of one domain, with no part from moving walls, hopping defects or a change of phase. Axes 1, 2 and 3 are x, y and z, which lie along or near each cell's a, b and c. In the polar phase a is the long axis, and c points along the polarisation as counted from the fluorite structure. The tetragonal phase has a cell like the fluorite's, and its fourfold axis is that of its largest shift, which is usually a. d33f is along c, with the plane across it clamped. A mean is a third of the trace. The effective polar frequency is that at which one vibration with all the Born charges' strength would give the ions' part of the permittivity. The shifts are means along axis 3, for a field or a strain along it, and linearity is tested only there. Coordinations are Hoppe's effective ones.", "known_errors": ["Mean errors of r²SCAN+rVV10 against measurements at room temperature, with marks that were set beforehand: monoclinic and polar fluorites' static permittivity, 17% on 4 values (mark 25%); bulk yttria-stabilised zirconia's static permittivity, 21% on 4 values (mark 20%) and 44% on 1 change with doping, which misses; doped tetragonal and cubic films' static permittivity, 41% on 6 values (mark 25%), which misses; yttria-stabilised zirconia's optical permittivity, 9% on 1 value (mark 10%).", "For HfO2 and its alloys alone, the sizes were off by these amounts: static permittivity −31 to +145% (8 values).", "For ZrO2 and its alloys alone, the sizes were off by these amounts: static permittivity −11 to +27% (6 values); optical permittivity +9% (1 value).", "Laboratories differ by up to about half on these permittivities. Stiffnesses, piezoelectric constants, strained films and uncompensated vacancies weren't checked against measurements.", "Against denser k-meshes, in one or two doped cells, the semilocal permittivities, stiffnesses and e33 moved by 0.2% at most, and the shears' e by under 2%, but the one k-point splits tetragonal HfO2's two equal principal values by up to 6%.", "In 16 polar cells VASP, along our DFT code's patterns of shifts, differed on average by 2.9% in the ions' part of ε33, 3.7% in e33 and 0.6% in C33.", "In 3 doped hafnias, the standard deviation between two or three quasi-random arrangements was 0 to 2% in the monoclinic phase's mean static permittivity, 1 to 5% in the polar one's, 18 to 39% in the tetragonal one's and 7 to 43% in e33.", "In 5 doped zirconias, the standard deviation between two or three quasi-random arrangements was 0 to 1% in the monoclinic phase's mean static permittivity, 1 to 10% in the polar one's, 2 to 7% in the tetragonal one's and 3 to 32% in e33."], "doubts": ["Some of these results are doubtful; see the notes after them."], "phases": {"polar orthorhombic (Pca2₁)": {"mean_static_permittivity": {"r²SCAN+rVV10": 23.2, "r²SCAN": 24.1, "PBEsol": 24.5, "LDA": 23.0, "HSE06": 23.3}, "static_permittivity_11_22_33": {"r²SCAN+rVV10": [19.8, 25.2, 24.6], "r²SCAN": [20.3, 26.4, 25.5], "PBEsol": [21.0, 27.0, 25.5], "LDA": [19.9, 25.2, 23.8], "HSE06": [19.6, 25.5, 24.7]}, "mean_optical_permittivity": {"r²SCAN+rVV10": 4.88, "r²SCAN": 4.86, "PBEsol": 5.32, "LDA": 5.32, "HSE06": 4.54}, "e33_C_per_m2": {"r²SCAN+rVV10": -1.59, "r²SCAN": -1.47, "PBEsol": -1.51, "LDA": -1.67, "HSE06": -1.47}, "e31_C_per_m2": {"r²SCAN+rVV10": -1.88, "r²SCAN": -2.17, "PBEsol": -1.8, "LDA": -1.45, "HSE06": -2.25}, "e32_C_per_m2": {"r²SCAN+rVV10": -1.71, "r²SCAN": -1.7, "PBEsol": -1.65, "LDA": -1.6, "HSE06": -1.63}, "e15_C_per_m2": {"r²SCAN+rVV10": -0.3, "r²SCAN": -0.38, "PBEsol": -0.3, "LDA": -0.21, "HSE06": -0.41}, "e24_C_per_m2": {"r²SCAN+rVV10": 0.74, "r²SCAN": 0.75, "PBEsol": 0.78, "LDA": 0.79, "HSE06": 0.69}, "d33_pm_per_V": {"r²SCAN+rVV10": -2.3, "r²SCAN": -1.8, "PBEsol": -2.2, "LDA": -2.9, "HSE06": -1.8}, "d31_pm_per_V": {"r²SCAN+rVV10": -3.6, "r²SCAN": -5.2, "PBEsol": -3.5, "LDA": -1.8, "HSE06": -5.8}, "d32_pm_per_V": {"r²SCAN+rVV10": -2.3, "r²SCAN": -2.1, "PBEsol": -2.3, "LDA": -2.3, "HSE06": -1.8}, "d15_pm_per_V": {"r²SCAN+rVV10": -3.5, "r²SCAN": -4.9, "PBEsol": -3.7, "LDA": -2.3, "HSE06": -5.5}, "d24_pm_per_V": {"r²SCAN+rVV10": 8.4, "r²SCAN": 8.8, "PBEsol": 9.5, "LDA": 9.1, "HSE06": 7.9}, "d33f_pm_per_V": {"r²SCAN+rVV10": -4.08, "r²SCAN": -3.76, "PBEsol": -4.02, "LDA": -4.3, "HSE06": -3.65}, "C11_C22_C33_GPa": {"r²SCAN+rVV10": [363, 395, 391], "r²SCAN": [336, 393, 393], "PBEsol": [351, 379, 376], "LDA": [393, 399, 389], "HSE06": [327, 401, 402]}, "C23_C13_C12_GPa": {"r²SCAN+rVV10": [131, 108, 139], "r²SCAN": [130, 98, 127], "PBEsol": [129, 108, 137], "LDA": [137, 126, 158], "HSE06": [132, 93, 124]}, "C44_C55_C66_GPa": {"r²SCAN+rVV10": [89, 86, 125], "r²SCAN": [87, 78, 118], "PBEsol": [83, 80, 119], "LDA": [88, 91, 130], "HSE06": [89, 75, 117]}, "Hill_bulk_and_shear_moduli_GPa": {"r²SCAN+rVV10": [211, 109], "r²SCAN": [202, 105], "PBEsol": [206, 103], "LDA": [224, 111], "HSE06": [201, 105]}, "gap_eV": {"r²SCAN+rVV10": 4.4, "r²SCAN": 4.42, "PBEsol": 3.74, "LDA": 3.76, "HSE06": 5.63}, "lattice_constants_A": {"r²SCAN+rVV10": [5.26, 5.03, 5.058], "r²SCAN": [5.279, 5.041, 5.073], "PBEsol": [5.252, 5.025, 5.051], "LDA": [5.204, 4.988, 5.01], "HSE06": [5.271, 5.035, 5.066]}, "what_explains_them_in_r²SCAN+rVV10": {"volume_per_cation_site_A3": 33.46, "density_g_per_cm3": 8.118, "by_element": {"Ge": {"coordination": 5.7, "bond_A": 1.932, "bader_charge_e": 2.51, "mean_born_charge_e": 4.42, "shift_against_O_pm_per_MV_per_cm": 0.45, "shift_against_O_pm_per_percent_of_strain": -0.45}, "Hf": {"coordination": 6.7, "bond_A": 2.129, "bader_charge_e": 2.73, "mean_born_charge_e": 5.25, "shift_against_O_pm_per_MV_per_cm": 0.78, "shift_against_O_pm_per_percent_of_strain": -1.08}, "Zr": {"coordination": 6.7, "bond_A": 2.141, "bader_charge_e": 2.69, "mean_born_charge_e": 5.32, "shift_against_O_pm_per_MV_per_cm": 0.85, "shift_against_O_pm_per_percent_of_strain": -1.24}, "O": {"coordination": 3.3, "bond_A": 2.125, "bader_charge_e": -1.35, "mean_born_charge_e": -2.63}}, "largest_shear_stress_that_the_held_shape_leaves_GPa": 0.8, "anions'_mean_polar_shift_A": 0.268, "effective_polar_frequency_per_cm": 306, "ions'_part_of_the_permittivity_33": {"linear": 19.8, "between fields of ±1 MV/cm": 19.8}, "with_the_ions_clamped": {"e33_C_per_m2": 0.62, "C33_GPa": 442}, "ions'_part_of_e33_C_per_m2": {"linear": -2.21, "between strains of ±0.5%": -2.22}}}, "tetragonal (P4₂/nmc)": {"mean_static_permittivity": {"r²SCAN+rVV10": 50.0, "r²SCAN": 64.1, "PBEsol": 51.3, "LDA": 38.0, "HSE06": 53.9}, "static_permittivity's_principal_values": {"r²SCAN+rVV10": [18.6, 65.6, 65.8], "r²SCAN": [18.4, 84.1, 89.7], "PBEsol": [20.1, 66.4, 67.6], "LDA": [21.3, 45.0, 47.6], "HSE06": [18.8, 69.9, 72.9]}, "mean_optical_permittivity": {"r²SCAN+rVV10": 4.92, "r²SCAN": 4.89, "PBEsol": 5.37, "LDA": 5.39, "HSE06": 4.58}, "Hill_bulk_and_shear_moduli_GPa": {"r²SCAN+rVV10": [197, 66]}, "gap_eV": {"r²SCAN+rVV10": 4.77, "r²SCAN": 4.79, "PBEsol": 4.19, "LDA": 4.13, "HSE06": 5.96}, "lattice_constants_A": {"r²SCAN+rVV10": [5.186, 5.061, 5.059], "r²SCAN": [5.213, 5.072, 5.07], "PBEsol": [5.168, 5.055, 5.053], "LDA": [5.092, 5.019, 5.015], "HSE06": [5.193, 5.062, 5.062]}, "share_of_Hf_and_Zr_with_eight_bonds_of_those_that_vacancies_allow": {"r²SCAN+rVV10": 1.0, "r²SCAN": 1.0, "PBEsol": 1.0, "LDA": 1.0, "HSE06": 1.0}, "what_explains_them_in_r²SCAN+rVV10": {"volume_per_cation_site_A3": 33.2, "density_g_per_cm3": 8.18, "by_element": {"Ge": {"coordination": 4.0, "bond_A": 1.793, "bader_charge_e": 2.49, "mean_born_charge_e": 3.85, "shift_against_O_pm_per_MV_per_cm": 1.13}, "Hf": {"coordination": 6.5, "bond_A": 2.135, "bader_charge_e": 2.74, "mean_born_charge_e": 5.31, "shift_against_O_pm_per_MV_per_cm": 2.62}, "Zr": {"coordination": 6.7, "bond_A": 2.152, "bader_charge_e": 2.7, "mean_born_charge_e": 5.4, "shift_against_O_pm_per_MV_per_cm": 2.31}, "O": {"coordination": 3.2, "bond_A": 2.123, "bader_charge_e": -1.36, "mean_born_charge_e": -2.65}}, "anions'_mean_tetragonal_shift_along_a_b_c_A": [0.27, 0.05, 0.04], "effective_polar_frequency_per_cm": 196, "ions'_part_of_the_permittivity_33": {"linear": 60.6, "between fields of ±1 MV/cm": 60.4}}}, "monoclinic (P2₁/c)": {"mean_static_permittivity": {"r²SCAN+rVV10": 18.6, "r²SCAN": 19.0, "PBEsol": 19.5, "LDA": 18.5, "HSE06": 18.3}, "static_permittivity's_principal_values": {"r²SCAN+rVV10": [15.4, 19.2, 21.2], "r²SCAN": [15.9, 19.5, 21.6], "PBEsol": [16.2, 20.0, 22.3], "LDA": [15.3, 19.1, 21.2], "HSE06": [15.6, 18.7, 20.6]}, "mean_optical_permittivity": {"r²SCAN+rVV10": 4.73, "r²SCAN": 4.69, "PBEsol": 5.13, "LDA": 5.14, "HSE06": 4.38}, "Hill_bulk_and_shear_moduli_GPa": {"r²SCAN+rVV10": [187, 93]}, "gap_eV": {"r²SCAN+rVV10": 4.12, "r²SCAN": 4.16, "PBEsol": 3.51, "LDA": 3.51, "HSE06": 5.32}, "lattice_constants_A": {"r²SCAN+rVV10": [5.297, 5.105, 5.18], "r²SCAN": [5.33, 5.126, 5.177], "PBEsol": [5.298, 5.106, 5.171], "LDA": [5.24, 5.06, 5.141], "HSE06": [5.327, 5.129, 5.162]}, "what_explains_them_in_r²SCAN+rVV10": {"angles_deg": [90.0, 90.0, 99.0], "volume_per_cation_site_A3": 34.59, "density_g_per_cm3": 7.851, "by_element": {"Ge": {"coordination": 5.6, "bond_A": 1.931, "bader_charge_e": 2.51, "mean_born_charge_e": 4.45, "shift_against_O_pm_per_MV_per_cm": 0.7}, "Hf": {"coordination": 6.7, "bond_A": 2.127, "bader_charge_e": 2.72, "mean_born_charge_e": 5.17, "shift_against_O_pm_per_MV_per_cm": 0.52}, "Zr": {"coordination": 6.6, "bond_A": 2.134, "bader_charge_e": 2.68, "mean_born_charge_e": 5.26, "shift_against_O_pm_per_MV_per_cm": 0.54}, "O": {"coordination": 3.4, "bond_A": 2.124, "bader_charge_e": -1.35, "mean_born_charge_e": -2.6}}, "largest_shear_stress_that_the_held_shape_leaves_GPa": 0.9, "effective_polar_frequency_per_cm": 347, "ions'_part_of_the_permittivity_33": {"linear": 14.4, "between fields of ±1 MV/cm": 14.4}}}}, "changes": {"from": "Hf0.5Zr0.5O2, stress-free", "the polar phase's mean static permittivity": {"r²SCAN+rVV10": 0.3, "r²SCAN": 0.5, "PBEsol": 0.3, "LDA": 0.3, "HSE06": 0.6, "methods_agree_on_the_sign": "yes"}, "the polar phase's e33, in C/m²": {"r²SCAN+rVV10": -0.07, "r²SCAN": -0.1, "PBEsol": -0.07, "LDA": -0.06, "HSE06": -0.12, "methods_agree_on_the_sign": "yes"}, "the polar phase's d33 with its plane clamped, in pm/V": {"r²SCAN+rVV10": -0.2, "r²SCAN": -0.28, "PBEsol": -0.2, "LDA": -0.14, "HSE06": -0.33, "methods_agree_on_the_sign": "yes"}, "the tetragonal phase's mean static permittivity": {"r²SCAN+rVV10": -10.2, "r²SCAN": -13.2, "PBEsol": -12.1, "LDA": -8.2, "HSE06": -9.0, "methods_agree_on_the_sign": "yes"}, "the monoclinic phase's mean static permittivity": {"r²SCAN+rVV10": 0.1, "r²SCAN": 0.2, "PBEsol": 0.1, "LDA": 0.0, "HSE06": 0.2, "methods_agree_on_the_sign": "too close to tell"}}, "r²SCAN+rVV10_structure_of_the_polar_phase": {"cell_A": [[10.521, 0.0, 0.0], [0.0, 10.06, 0.0], [0.0, 0.0, 10.115]], "fractional_positions": {"Ge": "0.9698 0.0035 0.9854", "Hf": "0.9837 0.9896 0.5029; 0.0218 0.7616 0.2492; 0.9862 0.4937 0.4978; 0.0153 0.2606 0.7485; 0.7343 0.7581 0.4990; 0.7348 0.2588 0.4996; 0.5134 0.7571 0.7493; 0.5190 0.7560 0.2502; 0.4833 0.4898 0.0022; 0.4833 0.4914 0.4998; 0.5146 0.2604 0.7495; 0.2703 0.9887 0.2528; 0.2370 0.7583 0.0042; 0.2322 0.7587 0.5048; 0.2340 0.2513 0.9979", "Zr": "0.0129 0.7628 0.7577; 0.9860 0.4904 0.0018; 0.0158 0.2520 0.2491; 0.7609 0.9932 0.7483; 0.7717 0.9915 0.2467; 0.7366 0.7557 0.9967; 0.7653 0.4918 0.7477; 0.7680 0.4912 0.2527; 0.7345 0.2608 0.9992; 0.4873 0.9914 0.0003; 0.4852 0.9892 0.5010; 0.5165 0.2582 0.2513; 0.2644 0.9935 0.7536; 0.2642 0.4938 0.7515; 0.2641 0.4902 0.2505; 0.2337 0.2567 0.5004", "O": "0.8621 0.8639 0.8750; 0.8819 0.8541 0.6237; 0.8675 0.8516 0.3704; 0.9094 0.8742 0.1163; 0.9302 0.5941 0.8251; 0.8174 0.5892 0.5672; 0.9365 0.5896 0.3197; 0.8201 0.5938 0.0746; 0.8659 0.3561 0.8722; 0.8849 0.3560 0.6230; 0.8672 0.3538 0.3751; 0.8849 0.3538 0.1238; 0.9345 0.0912 0.8236; 0.8170 0.0906 0.5708; 0.9354 0.0881 0.3254; 0.8203 0.0884 0.0599; 0.6120 0.8926 0.8724; 0.6327 0.8919 0.6240; 0.6181 0.8930 0.3738; 0.6444 0.8885 0.1239; 0.6827 0.6609 0.8178; 0.5674 0.6586 0.5706; 0.6843 0.6582 0.3223; 0.5683 0.6569 0.0702; 0.6141 0.3952 0.8748; 0.6334 0.3933 0.6244; 0.6165 0.3929 0.3769; 0.6345 0.3954 0.1249; 0.6818 0.1619 0.8184; 0.5673 0.1594 0.5704; 0.6887 0.1599 0.3186; 0.5710 0.1575 0.0725; 0.3622 0.8566 0.8760; 0.3823 0.8540 0.6268; 0.3671 0.8513 0.3763; 0.3960 0.8561 0.1250; 0.4324 0.5908 0.8230; 0.3185 0.5907 0.5718; 0.4352 0.5879 0.3195; 0.3181 0.5890 0.0722; 0.3644 0.3548 0.8761; 0.3841 0.3562 0.6257; 0.3657 0.3559 0.3759; 0.3852 0.3527 0.1243; 0.4331 0.0923 0.8206; 0.3162 0.0878 0.5705; 0.4373 0.0885 0.3212; 0.3180 0.0880 0.0715; 0.1022 0.9022 0.8975; 0.1315 0.8945 0.6344; 0.1171 0.8943 0.3836; 0.1572 0.8724 0.1437; 0.1816 0.6657 0.8228; 0.0673 0.6591 0.5758; 0.1832 0.6552 0.3300; 0.0718 0.6518 0.0762; 0.1147 0.3946 0.8736; 0.1333 0.3941 0.6240; 0.1145 0.3906 0.3737; 0.1356 0.3808 0.1227; 0.1835 0.1637 0.8168; 0.0658 0.1575 0.5721; 0.1849 0.1570 0.3191; 0.0636 0.1381 0.0637"}}, "notes_on_the_results": {"doubts": ["The methods disagree widely on the tetragonal phase's mean static permittivity: from 38.0 to 64.1."]}, "run_times": ["one phase's search with PET-MAD, and its r²SCAN+rVV10 relaxations in our DFT code, 3 runs (96 atoms): 164 to 242 s each on 4 vCPUs (AMD EPYC).", "one phase's search with PET-MAD, and its r²SCAN+rVV10 relaxations in our DFT code, 3 runs (96 atoms): 207 to 295 s each on 8 vCPUs (AMD EPYC).", "r²SCAN+rVV10 relaxations and responses to fields and strains, for 3 phases, in our DFT code (96 atoms): 4,384 s on 8 vCPUs (AMD EPYC).", "the phases relaxed again in r²SCAN, in our DFT code, with steps from PET-MAD (96 atoms): 215 s on 4 vCPUs (AMD EPYC).", "r²SCAN relaxations and responses to fields and strains, for 3 phases, in our DFT code (96 atoms): 2,348 s on 8 vCPUs (AMD EPYC).", "the phases relaxed again in PBEsol, in our DFT code, with steps from PET-MAD (96 atoms): 131 s on 4 vCPUs (AMD EPYC).", "PBEsol relaxations and responses to fields and strains, for 3 phases, in our DFT code (96 atoms): 1,775 s on 8 vCPUs (AMD EPYC).", "the phases relaxed again in LDA, in our DFT code, with steps from PET-MAD (96 atoms): 198 s on 4 vCPUs (AMD EPYC).", "LDA relaxations and responses to fields and strains, for 3 phases, in our DFT code (96 atoms): 1,601 s on 8 vCPUs (AMD EPYC).", "HSE06 relaxations and responses to fields and strains, for 3 phases, in our DFT code (96 atoms): 469 s on one H100."]}